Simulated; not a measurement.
{"formula": "CsIrPoO6", "space_group": "Imma", "property": "magnetic ground state among collinear orders", "method": {"name": "r²SCAN", "program": "The DFT code, and the DFT code for spin–orbit coupling, in r²SCAN's locally collinear form", "known_error": "On oxides and halides that come out as metals without a U in our tests, it told rightly whether a magnet has a net moment or is an antiferromagnet in 25 of 44, and gave moments to 32 of 38 that have no magnetic order."}, "notes": ["The moments are spins alone, and a site's is that within a sphere whose radius is about 0.4 of its atom's shortest bond. That holds only a third to three quarters of a 4d or 5d ion's spin.", "A label such as O3 counts that element's sites, in the structure's order.", "The values with spin–orbit coupling rest on a further run, with no atom moved and the spins started along c. All the others leave it out.", "Nearly all the compounds of Po from which the hull is built are copies of like elements' compounds, so a missing competing phase is likelier than usual.", "Without a U, r²SCAN can turn an insulating oxide or halide with moments into a metal.", "The magnetic orders were compared without spin–orbit coupling, which is strong on Ir, and can change which is lowest.", "r²SCAN can give a metal moments that are too large, or that the real one lacks, and can choose the wrong order."], "caution": "Some of these results are doubtful; see the notes after them.", "structure": {"cell": {"a": 7.313, "b": 7.616, "c": 10.406}, "sites": [["Cs", "4e", 0, 0.25, 0.6092], ["Ir", "4c", 0.25, 0.25, 0.25], ["Po", "4a", 0, 0, 0], ["O", "4e", 0, 0.25, 0.2983], ["O", "4e", 0, 0.25, 0.9162], ["O", "16j", 0.217, 0.0666, 0.1238]], "relaxed_in": "r²SCAN", "starting_structure": "a guess, made by putting other elements into another crystal's structure, with its cell estimated from like compounds, by learned potentials and a fit to DFT's volumes"}, "values": {"magnetic_order": "antiferromagnetic", "kind_of_order_is_decided_in_this_method": true, "net_moment_μB_per_formula_unit": 0.0, "site_moments_μB": {"Ir": [0.71, -0.71], "O3": [0.12, -0.12]}, "with_spin_orbit": {"sizes_of_spin_moments_μB": {"Ir": 0.58}}, "without_it_on_the_same_k_points": {"sizes_of_spin_moments_μB": {"Ir": 0.72}}, "list_of_orders": [{"order": "the ground state's order (spins opposed in all of the Ir–Ir pairs at 3.67 Å and none at 6.44 Å)", "energy_meV_per_magnetic_atom": -21}, {"order": "spins opposed in all of the Ir–Ir pairs at 3.67 Å and half at 6.44 Å", "energy_meV_per_magnetic_atom": -7.5}, {"order": "spins opposed in all of the Ir–Ir pairs at 3.67 Å and all at 6.44 Å", "energy_meV_per_magnetic_atom": -5.1}, {"order": "spins opposed in half of the Ir–Ir pairs at 3.67 Å and half at 6.44 Å", "energy_meV_per_magnetic_atom": -1.7}, {"order": "parallel spins", "energy_meV_per_magnetic_atom": 0}]}, "ground_state": {"method": "r²SCAN", "program": "The DFT code, and the DFT code for spin–orbit coupling, in r²SCAN's locally collinear form", "energy_above_hull_meV_per_atom": 40}, "notes_on_the_results": {"notes": ["By their coarse meshes of k-points, the list's energies can be several meV off.", "Spins are opposed in all of the Ir–Ir pairs at 3.66 Å. The spins form alternating (100) layers, 3.7 Å apart. The pairs that O bridges at over 140° are Ir–O–Ir at 3.66 Å (149°), all opposed.", "This is the lowest state found from eight collinear starts. The list's distances and energies, per Ir, are from rougher runs with fewer k-points, on the structure relaxed from parallel spins. With the two compared states relaxed and with the full k-points, this state lies 22 meV per Ir below parallel spins. The list leaves out further states, from +7.6 up.", "By the formula's charges, its Ir has four 5d electrons, and in an octahedron spin–orbit coupling usually leaves such an ion with no moment (J = 0). So the real crystal may well have no moments on Ir, and no order of them. In our tests K₂OsBr₆ and Ba₂YIrO₆ kept their moments even with the coupling, though both are really non-magnetic (Warzanowski et al., doi:10.1103/PhysRevB.108.125120, 2023; and Hammerath et al., arXiv:1707.06027, 2017).", "With the coupling, single spins ended up to 36° from their starting order and axis, so its changes include that.", "With spin–orbit coupling, Ir's spin density can point many ways within each atom, and r²SCAN has no unique form for that. The run with it takes the locally collinear form, which follows the spin's direction at each point. The gap and Ir's spin can depend strongly on that choice, and on the code. The projected form, which is the DFT code's default and takes only the spin along one axis, tends to give narrower gaps, and the multicollinear form wider ones. None is known to be the most accurate.", "The integral of the spin density's size, whatever its direction, is 1.48 μB per formula unit with the coupling and 1.70 without it."]}}